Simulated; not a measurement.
{"formula": "CaMn2SnO6", "space_group": "R3", "property": "relaxed structure and formation energy", "method": {"name": "r²SCAN+U (U = 1.7 eV on Mn)", "program": "dft", "known_error": "On oxides and halides with a U in our tests, it missed measured formation enthalpies by 0.03 eV per atom and volumes by 1% on average. Its competing phases and elements may have used any of our builds. Put on one zero, their energies agreed within 0.13 meV per atom in nine of ten, but about one magnetic run in fifty ended in another state."}, "notes": ["A learned potential took the relaxation's first steps, and DFT finished it. No distortion of lower symmetry was looked for, except any that an order of spins or orbitals brings, so the crystal may be unstable against one.", "The values with spin–orbit coupling rest on a further run, with no atom moved and the spins started along c. All the others leave it out.", "The hull is built from a list of measured and predicted phases of these elements, in the same method. Most of those were relaxed by a learned potential and then loosely by DFT, which in a few left the potential's cell as it was.", "The energies of the metals with a U, and of O₂, F₂ and Cl₂, each have a shift that is fitted to measured formation enthalpies.", "A label such as Mn1 counts that element's sites, in the structure's order.", "The formation energy is relative to fcc Ca, Mn's fitted energy, grey Sn and O₂'s fitted energy.", "Our list of phases has no other structure of this formula, so none was compared.", "In our tests on oxides, the gap in r²SCAN with a U missed measured ones by 0.5 eV on average, and was about as often too wide as too narrow.", "r²SCAN+U can choose the wrong magnetic order, or give one to a crystal that really has none."], "structure": {"cell": {"a": 5.279, "c": 14.462}, "sites": [["Ca", "3a", 0, 0, 0], ["Mn", "3a", 0, 0, 0.213], ["Mn", "3a", 0, 0, 0.7265], ["Sn", "3a", 0, 0, 0.5197], ["O", "9b", 0.0372, 0.365, 0.7952], ["O", "9b", 0.0766, 0.7392, 0.2825]], "relaxed_in": "r²SCAN+U (U = 1.7 eV on Mn)", "before_relaxation": {"source": "a calculated one from the Alexandria database", "space_group": "R3", "cell": {"a": 5.355, "c": 14.631}, "sites": [["Ca", "3a", 0, 0, 0], ["Mn", "3a", 0, 0, 0.213], ["Mn", "3a", 0, 0, 0.7253], ["Sn", "3a", 0, 0, 0.5191], ["O", "9b", 0.0366, 0.3641, 0.7944], ["O", "9b", 0.0761, 0.7357, 0.2829]]}}, "values": {"formation_energy_eV_per_atom": -2.261, "energy_above_hull_meV_per_atom": 58, "band_gap_eV": 0.86, "gap_is_direct": false, "least_direct_gap_eV": 1.06, "density_g_per_cm3": 5.21, "volume_Å3_per_atom": 11.63, "magnetic_order": "ferromagnetic", "kind_of_order_is_decided_in_this_method": true, "net_moment_μB_per_formula_unit": 8.0, "formation_energy_with_spin_orbit_eV_per_atom": -2.259, "band_gap_with_spin_orbit_eV": 0.86, "dimensions_of_bonding": 3, "is_polar": true, "nearest_neighbours_Å": {"Mn–O": 1.9, "Sn–O": 2.06, "Ca–O": 2.28}, "neighbours": {"Ca": "6 O (3 at 2.28 and 3 at 2.44 Å) [CaO₆ octahedron, angles 68 to 110°; 3 more O at 3.21 Å]", "Mn1": "6 O (3 at 1.90 and 3 at 2.00 Å) [MnO₆ octahedron, angles 83 to 96°]", "Mn2": "6 O (3 at 2.09 and 3 at 2.25 Å) [MnO₆ octahedron, angles 75 to 99°]", "Sn": "6 O (3 at 2.06 and 3 at 2.11 Å) [SnO₆ octahedron, angles 77 to 105°]", "O1": "2 Mn at 2.00 and 2.09 Å, 1 Sn at 2.06 Å and 1 Ca at 2.44 Å", "O2": "2 Mn at 1.90 and 2.25 Å, 1 Sn at 2.11 Å and 1 Ca at 2.28 Å"}, "shortest_distances_of_other_pairs_Å": {"Mn–Sn": 2.99, "Ca–Mn": 3.08, "Ca–Sn": 3.72, "Mn–Mn": 3.77}, "lowest_mixture_of_other_formulas": [{"formula": "CaMn2O4", "space_group": "Pbcm", "share_of_atoms": 0.7, "formation_energy_eV_per_atom": -2.469}, {"formula": "SnO2", "space_group": "P4_2/mnm", "share_of_atoms": 0.3, "formation_energy_eV_per_atom": -1.968, "structure_is_from": "the Materials Project"}], "energy_above_that_mixture_meV_per_atom": 58}, "notes_on_the_results": {"notes": ["Through its 6 O, Ca shares a face with 1 Mn, edges with 3 Mn, and corners with 3 Mn and 6 Sn. Through its 6 O, Mn1 shares a face with 1 Ca, edges with 3 Sn, and corners with 3 Ca and 6 Mn (Mn–O–Mn 135 to 150°). Through its 6 O, Mn2 shares a face with 1 Sn, edges with 3 Ca, and corners with 6 Mn (Mn–O–Mn 135 to 150°) and 3 Sn. Through its 6 O, Sn shares a face with 1 Mn, edges with 3 Mn, and corners with 6 Ca and 3 Mn.", "The relaxed crystal is itself among the listed phases, one from Alexandria.", "Occupations of the d shells' natural orbitals, out of 1 for each spin, with U = 1.7 eV on Mn: Mn1, majority 0.99 × 3, 0.57 × 2 and minority 0.27 × 2, 0.10 × 2, 0.09; Mn2, majority 1.00 × 2, 0.99, 0.95 × 2 and minority 0.10 × 2, 0.04, 0.03 × 2.", "The band gap is indirect, from the zone-boundary point k = (0.5, 0, 0.5) to the zone-boundary point k = (0, 0.5, 1). Both edges of the gap belong to the majority spin. The least direct gap within one spin lies at a point near k = (0.48, 0.04, 0.52). Here k is in the reciprocal axes of the conventional cell."]}, "run_times": {"relaxation_and_ground_state": ["The learned potential PET-OMat, first guess at the structure, which DFT may not use (10 atoms): 8 s on 4 vCPUs (AMD EPYC).", "r²SCAN+U single point, 11 runs (spin-polarised): from 9 s (10 atoms, 100 k-points, light settings) to 42 s (20 atoms, 64 k-points, light settings) on 4 vCPUs, summing to 4.3 min.", "r²SCAN+U single point, 2 runs (spin-polarised): 13 s (10 atoms, 400 k-points) and 51 s (20 atoms, 200 k-points) on 16 vCPUs.", "r²SCAN+U single point (40 atoms, 32 k-points, spin-polarised, light settings): 4 s on one H100 GPU.", "r²SCAN+U relaxation (10 atoms, 196 k-points, spin-polarised, 7 steps): 27 s on 4 vCPUs (Intel Xeon 6975P-C).", "r²SCAN+U relaxation, 2 runs (spin-polarised): 10 s (10 atoms, 98 k-points, 9 steps) and 35 s (20 atoms, 48 k-points, 7 steps) on 16 vCPUs.", "r²SCAN+U single point with band energies, 3 runs (10 atoms, spin-polarised): from 16 s (100 k-points, bands at 18 k-points) to 67 s (400 k-points, bands at 172 k-points) on 4 vCPUs (AMD EPYC), summing to 1.7 min.", "r²SCAN+U single point with band energies (10 atoms, 400 k-points, bands at 15 k-points, spin-polarised): 19 s on 16 vCPUs (Intel Xeon).", "r²SCAN+U+SOC single point with band energies (10 atoms, 100 k-points, bands at 18 k-points): 94 s on 4 vCPUs (AMD EPYC).", "Together these used 67 vCPU-minutes and 4 s of an H100."]}}